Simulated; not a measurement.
{"formula": "LiTl2SrBr5", "space_group": "Cmc2_1", "property": "refractive index and optical absorption", "method": {"name": "r²SCAN+rVV10 by independent particles, moved to HSE06's gap, without excitons, local fields, phonons or spin–orbit coupling", "program": "dft", "known_error": "In our tests on 54 crystals with direct gaps over 1.2 eV, it missed the refractive index measured below the gap by 3% on average, while Abbe numbers were about a quarter too high, and absorption near the edge was often only half the measured."}, "notes": ["If p, d or f levels of Tl form a band edge, spin–orbit coupling mixes them, which can shrink the spread between polarisations.", "The onsets share the error of HSE06's gap. In our tests on ten halides of Tl or Pb, HSE06 without spin–orbit coupling missed the measured gap by 0.3 eV on average, either way.", "In our tests on five halides of Tl or Pb, HSE06's gap with the coupling was 0.4 to 1.0 eV narrower than the measured one.", "Coordinates of k are in the reciprocal axes of the conventional cell.", "The remaining notes are on the crystal's structure and ground state.", "Without spin–orbit coupling, the gap in r²SCAN+rVV10 of a halide of Tl or Pb is typically about 10% too narrow.", "With spin–orbit coupling a gap in r²SCAN+rVV10 is usually too narrow, so it needn't be nearer the real one than the gap without."], "caution": "Some of these results are doubtful; see the notes after them.", "values": {"refractive_index_at_long_wavelengths": 1.99, "electronic_permittivity": 3.96, "refractive_index_at_589_nm": 2.06, "refractive_index_at_589_nm_by_polarisation": {"along a": 2.1, "along b": 2.05, "along c": 2.03}, "birefringence_at_long_wavelengths": 0.056, "birefringence_at_589_nm": 0.065, "abbe_number": 20, "onset_of_direct_absorption_at_1_per_μm_eV": 4.01, "onset_above_band_gap_eV": 0.19, "onset_of_direct_absorption_at_10_per_μm_eV": 4.55, "direct_absorption_at_589_nm_per_μm": 0, "efficiency_of_an_ideal_solar_cell_0.5_μm_thick_by_direct_absorption_percent": 0.1}, "structure": {"cell": {"a": 4.495, "b": 18.766, "c": 13.443}, "sites": [["Li", "4a", 0, 0.0448, 0], ["Tl", "4a", 0, 0.3764, 0.0995], ["Tl", "4a", 0, 0.3974, 0.7453], ["Sr", "4a", 0, 0.2992, 0.4041], ["Br", "4a", 0, 0.0095, 0.6661], ["Br", "4a", 0, 0.1398, 0.4198], ["Br", "4a", 0, 0.1827, 0.0557], ["Br", "4a", 0, 0.2113, 0.7539], ["Br", "4a", 0, 0.4619, 0.4124]], "relaxed_in": "r²SCAN+rVV10", "starting_structure": "a calculated one from the Alexandria database"}, "ground_state": {"method": "r²SCAN+rVV10", "program": "dft", "energy_above_hull_meV_per_atom": 25, "magnetic_order": "none"}, "notes_on_the_results": {"notes": ["Every transition is moved up by 0.43 eV, which makes the least direct gap 3.85 eV, as in HSE06. The band gap in HSE06 is 3.82 eV, and without phonons nothing is absorbed between the two.", "The transition across r²SCAN+rVV10's least direct gap, at the zone-boundary point k = (0, 1, 0), is allowed: its Kane energy 2|p|²/m is 1.31 eV, as a mean over polarisations (0.00 along a, 0.00 along b and 3.9 along c).", "Some polarisation reaches 1 per μm at 3.87 eV, and at 4.27 eV all of them do, a spread of 0.40 eV. By axis, it is first reached at 4.18 eV along a, 4.27 eV along b and 3.87 eV along c.", "Up to 11 eV, the mean ε₂, smoothed by 0.1 eV, has peaks of 6.4 at 6.2 eV and 4.1 at 9.5 eV.", "Spin–orbit coupling, which is left out, narrows the least direct gap by 0.30 eV, and may move the onsets by as much."]}, "run_times": {"this_property": ["HSE06 single point with band energies (18 atoms, 10 k-points, bands at 5 k-points): 25 s on 16 vCPUs (Intel Xeon).", "r²SCAN+rVV10 single point with independent-particle optics (18 atoms, 40 k-points, 20-point k-mesh for the optics, 183 bands, k·p interpolation between the k-points): 3.8 min on 4 vCPUs (Intel Xeon).", "r²SCAN+rVV10 single point with independent-particle optics (18 atoms, 40 k-points, 1 k-point for the optics, 51 empty bands): 1.9 min on 4 vCPUs (Intel Xeon).", "Together these used 30 vCPU-minutes."]}}